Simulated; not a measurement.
{"formula": "Cr2O3", "space_group": "R-3c", "property": "the elastic constants, and the bulk, shear and Young's moduli", "method": {"name": "small strains, starting from the crystal as relaxed in r²SCAN+D4", "program": "our DFT code", "run_in": "r²SCAN+D4", "as_run": ["Our DFT code strained the relaxed crystal, in r²SCAN+D4."], "in_general": "The cell is strained slightly along each independent direction, its atoms are relaxed, and the elastic constants are read from the stresses, in the ground state's own method and magnetic order. The moduli are Hill's means for a dense polycrystal at 0 K. They say how a perfect crystal gives at first, and nothing of when it yields or breaks. Our DFT code, VASP or ABINIT gives the forces and stresses, and our own scripts fit the constants to them. Outside our DFT code they also relax the atoms, and they correct VASP's stress for its cutoff."}, "notes": ["Our DFT code strained the relaxed crystal, in r²SCAN+D4."], "values": {"bulk_modulus_in_GPa": 239, "shear_modulus_in_GPa": 119, "Young's_modulus_in_GPa": 306}, "structure": {"cell": {"a": 4.929, "c": 13.605}, "sites": [["Cr", "12c", 0, 0, 0.1531], ["O", "18e", 0.3078, 0, 0.25]], "relaxed_in": "r²SCAN+D4", "starting_structure": "a measured one from the Crystallography Open Database"}, "notes_on_the_results": {"notes": ["Elastic constants in GPa (atoms relaxed under strains of about 1%, x along a and y in the plane of a and b): C₁₁ = 371, C₁₂ = 155, C₁₃ = 184, C₃₃ = 363, C₄₄ = 159, C₁₄ = −24.4.", "A polycrystal, by Hill's mean: bulk modulus 239 GPa, shear modulus 119 GPa, Young's modulus 306 GPa, Poisson's ratio 0.29.", "A scan of these strained cells with the program dftd4 found no sharp step in D4."]}, "run_times": {"this_calculation": ["Our DFT code, r²SCAN+D4 relaxation in a fixed cell for the elastic constants, 5 runs (10 atoms, 6×6×6 k-mesh, spin-polarised): from 12 s (2 steps) to 2.2 min (4 steps) on 16 vCPUs (Intel Xeon), summing to 4.3 min.", "dftd4, D4 dispersion coefficients under strain (10 atoms): 1 s on 4 vCPUs (AMD EPYC).", "Together these used 68 vCPU-minutes."]}}